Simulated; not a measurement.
{"material": "WTeS on ZrS₂", "family": "stacked monolayers of transition-metal dichalcogenides", "design": {"first": "ZrS2", "second": "WTeS"}, "what": "The band offsets of one monolayer on another. The barrier for an electron is the second sheet's conduction edge less the first's, and for a hole the first's valence edge less the second's. Where a sheet's two faces are of different elements, the one named last faces the other sheet. A polar sheet's free structure may be given either way up. No sheet's stability was tested. Structures are Cartesian, in Å.", "method": "Each free sheet is relaxed in r²SCAN+rVV10 within its structure type, after a rough relaxation in PBEsol. Its band edges against the vacuum are HSE06's, with r²SCAN's shift by spin–orbit coupling. A slightly strained common cell, relaxed in r²SCAN+rVV10, adds the dipole that joining makes. It stands for a twisted or incommensurate stack, on which the spacing and binding depend. The sheets' mixing of states and screening of each other are left out, as are excitons, and an alloy is one ordered cell. All is in VASP, without spin polarisation.", "check_against_measurements": {"summary": "Five measured barriers for electrons, all between dichalcogenides of Mo, W or Pt, were missed by 0.07 eV on average, and the difference between two that share a sheet by 0.13 eV, against 0.29 for predicting no change. Three are differences of excitons' energies that neglect their binding, so are probably too small (Baranowski 2017, Catanzaro 2023, Zhao 2024), one is converted from a valence offset (Li 2021, with Goryca 2019's gaps), and the only one from tunnelling spectra was missed by 0.26 eV (Zhang 2025). No polar sheet, no sheet of Zr, Hf or Pd, and no gap or binding energy was checked.", "properties": {"barrier for electrons": {"bar": "missed, with only five measured junctions and four independent changes, where it asks for six of each (their error in a change was 0.13 eV, against 0.29 for predicting none)", "least_change_taken_as_resolved": "0.3 eV"}}, "failed": {"barrier for holes": "an error in a change of 1.12 eV, against a bar of 0.35 and 1.07 for predicting no change, mostly through three doubtful measurements among nine"}}, "first": {"name": "ZrS2", "formula": "ZrS2", "structure_type": "octahedra, like CdI₂", "edges_against_the_facing_vacuum_eV": {"r2SCAN": {"valence": -6.782, "conduction": -5.244}, "HSE06": {"valence": -7.099, "conduction": -5.074}, "HSE06_with_spin_orbit_shift": {"valence": -7.056, "conduction": -5.076}}, "edges_in_this_cell's_zone": ["Γ", "M"], "gap_eV": 1.981, "least_direct_gap_eV": 2.562, "vacuum_rise_from_far_to_facing_side_eV": -0.0, "before_relaxing": {"symbols": ["S", "Zr", "S"], "cell": [[3.6751, 0.0, 0.0], [-1.83755, 3.18273, 0.0], [0.0, 0.0, 16.900193]], "positions": [[-0.0, 2.12182, 7.0], [0.0, 0.0, 8.450097], [1.83755, 1.06091, 9.900193]]}, "relaxed": {"symbols": ["S", "Zr", "S"], "cell": [[3.678316, 0.0, 0.0], [-1.839158, 3.185515, 0.0], [0.0, 0.0, 16.88292]], "positions": [[-0.0, 2.123677, 7.0], [-0.0, 0.0, 8.44146], [1.839158, 1.061838, 9.88292]]}}, "second": {"name": "WTeS", "formula": "WTeS", "structure_type": "trigonal prisms, like MoS₂", "edges_against_the_facing_vacuum_eV": {"r2SCAN": {"valence": -5.868, "conduction": -4.512}, "HSE06": {"valence": -6.12, "conduction": -4.383}, "HSE06_with_spin_orbit_shift": {"valence": -6.078, "conduction": -4.428}}, "edges_in_this_cell's_zone": ["0.06 Å⁻¹ from Γ", "K"], "gap_eV": 1.649, "least_direct_gap_eV": 1.746, "vacuum_rise_from_far_to_facing_side_eV": 1.481, "before_relaxing": {"symbols": ["S", "W", "Te"], "cell": [[3.1702, 0.0, 0.0], [-1.5851, 2.745474, 0.0], [0.0, 0.0, 17.635568]], "positions": [[0.0, 1.830316, 7.0], [0.0, 0.0, 8.583144], [0.0, 1.830316, 10.635568]]}, "relaxed": {"symbols": ["S", "W", "Te"], "cell": [[3.349885, 0.0, 0.0], [-1.674943, 2.901086, 0.0], [0.0, 0.0, 17.371237]], "positions": [[-0.0, 1.934057, 7.0], [-0.0, 0.0, 8.476005], [-0.0, 1.934057, 10.371237]]}}, "alignment": "type II, with electrons in ZrS₂ and holes in WTeS, 1.05 eV apart", "barriers_from_first_into_second_eV": {"electron": 0.599, "hole": -0.93}, "stack": {"principal_strains": [[0.0165, 0.0165], [-0.0157, -0.0157]], "spacing_A": 3.332, "rigid_binding_meV_per_A2": 15.58, "rise_of_second_sheet_by_the_dipole_eV": -0.048, "before_relaxing": {"symbols": ["S", "Zr", "S", "S", "Zr", "S", "S", "Zr", "S", "S", "Zr", "S", "S", "Zr", "S", "S", "Zr", "S", "S", "Zr", "S", "S", "W", "Te", "S", "W", "Te", "S", "W", "Te", "S", "W", "Te", "S", "W", "Te", "S", "W", "Te", "S", "W", "Te", "S", "W", "Te", "S", "W", "Te"], "cell": [[9.892059, 0.0, 0.0], [-4.94603, 8.566773, 0.0], [0.0, 0.0, 23.656157]], "positions": [[4.239453, 0.815883, 7.0], [6.359181, 1.223825, 8.44146], [4.94603, 2.855591, 9.88292], [3.532878, 4.487357, 7.0], [5.652605, 4.895299, 8.44146], [4.239454, 6.527066, 9.88292], [0.706575, 2.039708, 7.0], [2.826302, 2.44765, 8.44146], [1.413151, 4.079416, 9.88292], [2.826302, 8.158832, 7.0], [0.0, 0.0, 8.44146], [8.478908, 1.631766, 9.88292], [-1e-06, 5.711182, 7.0], [2.119727, 6.119124, 8.44146], [0.706576, 7.75089, 9.88292], [7.065756, 3.263533, 7.0], [-0.706576, 3.671474, 8.44146], [-2.119727, 5.303241, 9.88292], [-3.532879, 6.935007, 7.0], [-1.413152, 7.342949, 8.44146], [2.119727, 0.407942, 9.88292], [-1.338677, 4.929318, 13.28492], [-2.987353, 5.881182, 14.760925], [-1.338677, 4.929318, 16.656157], [1.958676, 4.929318, 13.28492], [0.31, 5.881182, 14.760925], [1.958676, 4.929318, 16.656157], [5.256029, 4.929318, 13.28492], [3.607353, 5.881182, 14.760925], [5.256029, 4.929318, 16.656157], [0.309999, 2.073727, 13.28492], [-1.338677, 3.025591, 14.760925], [0.309999, 2.073727, 16.656157], [3.607352, 2.073727, 13.28492], [1.958676, 3.025591, 14.760925], [3.607352, 2.073727, 16.656157], [6.904705, 2.073727, 13.28492], [5.256029, 3.025591, 14.760925], [6.904705, 2.073727, 16.656157], [-2.987354, 7.78491, 13.28492], [0.31, 0.17, 14.760925], [-2.987354, 7.78491, 16.656157], [0.309999, 7.78491, 13.28492], [3.607353, 0.17, 14.760925], [0.309999, 7.78491, 16.656157], [3.607352, 7.78491, 13.28492], [6.904706, 0.17, 14.760925], [3.607352, 7.78491, 16.656157]]}, "relaxed": {"symbols": ["S", "Zr", "S", "S", "Zr", "S", "S", "Zr", "S", "S", "Zr", "S", "S", "Zr", "S", "S", "Zr", "S", "S", "Zr", "S", "S", "W", "Te", "S", "W", "Te", "S", "W", "Te", "S", "W", "Te", "S", "W", "Te", "S", "W", "Te", "S", "W", "Te", "S", "W", "Te", "S", "W", "Te"], "cell": [[9.892059, 0.0, 0.0], [-4.94603, 8.566773, 0.0], [0.0, 0.0, 23.575208]], "positions": [[4.236114, 0.817772, 7.001458], [6.359132, 1.226141, 8.418001], [4.948341, 2.855846, 9.833728], [3.534686, 4.488808, 7.000982], [5.650478, 4.894275, 8.418973], [4.237287, 6.526046, 9.831878], [0.708028, 2.037955, 7.0], [2.826052, 2.446451, 8.418847], [1.408376, 4.073699, 9.827202], [2.827799, 8.161825, 7.000682], [-1.8e-05, 0.000222, 8.420779], [8.482124, 1.631331, 9.834115], [-0.000869, 5.709515, 7.000973], [2.120804, 6.122027, 8.416527], [0.711649, 7.749212, 9.819134], [7.065872, 3.259547, 7.000889], [-0.704454, 3.668882, 8.417951], [-2.124404, 5.308131, 9.825017], [-3.535685, 6.934233, 7.000649], [-1.416273, 7.340801, 8.415602], [2.119927, 0.40971, 9.830745], [-1.332361, 4.927611, 13.166086], [-2.987012, 5.878853, 14.655223], [-1.339006, 4.927815, 16.574298], [1.962306, 4.935, 13.164129], [0.311534, 5.88082, 14.659041], [1.960011, 4.928833, 16.574027], [5.258265, 4.929038, 13.155369], [3.609898, 5.883046, 14.654269], [5.25586, 4.928659, 16.572832], [0.313526, 2.074959, 13.154458], [-1.337837, 3.023578, 14.653278], [0.310078, 2.073136, 16.571582], [3.605037, 2.073091, 13.157344], [1.959054, 3.026316, 14.653322], [3.606785, 2.074227, 16.572919], [6.90226, 2.075015, 13.156666], [5.25487, 3.025903, 14.653097], [6.904099, 2.0742, 16.572642], [-2.987457, 7.779738, 13.160448], [0.310092, 0.170417, 14.652074], [-2.988757, 7.784278, 16.573023], [0.30707, 7.786079, 13.172348], [3.604222, 0.170822, 14.656468], [0.309508, 7.785425, 16.575208], [3.605493, 7.789183, 13.15842], [6.904361, 0.171917, 14.655767], [3.607674, 7.785396, 16.572547]]}}, "run_times": ["r²SCAN+rVV10 relaxation of a free sheet in VASP, on 9×9 k-points (3 atoms): 298 s on 16 vCPUs (Intel Xeon).", "r²SCAN and HSE06 bands of a free sheet in VASP, on 12×12 k-points (3 atoms): 104 s on 16 vCPUs (Intel Xeon).", "r²SCAN bands of a free sheet with spin–orbit coupling in VASP, on 24×24 k-points (3 atoms): 201 s on 16 vCPUs (AMD EPYC).", "r²SCAN+rVV10 relaxation of a free sheet in VASP, on 10×10 k-points (3 atoms): 247 s on 16 vCPUs (Intel Xeon).", "r²SCAN and HSE06 bands of a free sheet in VASP, on 18×18 k-points (3 atoms): 421 s on 16 vCPUs (AMD EPYC).", "r²SCAN bands of a free sheet with spin–orbit coupling in VASP, on 36×36 k-points (3 atoms): 406 s on 16 vCPUs (Intel Xeon).", "r²SCAN+rVV10 search for the stack's spacing in VASP, on 3×3 k-points (48 atoms): 1,850 s on 16 vCPUs (Intel Xeon).", "r²SCAN+rVV10 relaxation of the stack in VASP, on 3×3 k-points (48 atoms): 2,413 s on 16 vCPUs (AMD EPYC).", "r²SCAN+rVV10 energy and dipole of the stack in VASP, on 3×3 k-points (48 atoms): 1,399 s on 16 vCPUs (AMD EPYC).", "r²SCAN+rVV10 energy and dipole of the stack's lower sheet in VASP, on 3×3 k-points (21 atoms): 592 s on 16 vCPUs (AMD EPYC).", "r²SCAN+rVV10 energy and dipole of the stack's upper sheet in VASP, on 3×3 k-points (27 atoms): 528 s on 16 vCPUs (AMD EPYC)."]}